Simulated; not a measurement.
{"material": "amorphous SiO₂/largely crystalline HfO₂ with an oxide layer of 50% B and 50% Ca", "family": "dipole layers between amorphous silica and largely crystalline hafnia", "design": {"dopant": "Ca", "codopant": "B", "share": 50}, "added_cations_1e14_per_cm2": {"B": 3.63, "Ca": 3.63}, "method": "Learned potentials made this structure. NEP89 quenched the two films, and PET-MAD relaxed them, and then, with every mass set to 25 u, melted the middle of the stack at 5000 K, held it at 3200 K for 4.5 ps, cooled it to 1400 K in 9 ps and then to 100 K, and relaxed it. r²SCAN at 500 eV (PAW, Γ point, dipole correction) then relaxed it for up to 12 steps, towards 0.12 eV/Å. Atoms tagged 0 stayed where the potentials put them, and those tagged 2 moved as one body. The undoped stacks' and crystalline oxides' values were calculated beforehand in the DFT code, with the same PAW files. A threshold shift is the vacuum step of a blank, which is the same stack with a layer of HfO₂, less this stack's.", "check_against_measurements": "This method missed its check: for six elements, differences between mean shifts were 0.32 V off, where 0.25 was allowed and predicting no change gives 0.44. That supports a large change's direction, and not its size. The other quantities are unchecked. No measured shift was compared for B. No measured shift was compared for Ca.", "limits": "There is no silicon channel, gate metal or fixed charge, and the layer was put at the interface by hand. The potentials have no explicit long-range electrostatics. PET-MAD's energies favour large dipoles more than r²SCAN's do, so it probably exaggerates differences between layers. The slab's free faces can set its gap. The melt's height is fixed by an assumed volume for each oxide, which the added thickness mostly repeats.", "note": "This is one small glass. Its step scatters from glass to glass by 0.6 to 1.2 V, depending on the layer, so only the mean of many is a prediction. A state's shares are as the DFT code divides it among the atoms, and another division would give other shares.", "zero_of_the_shifts": "The blank only adds HfO₂ to HfO₂, which should shift nothing, yet its vacuum step lies 0.26 ± 0.05 V from that of the stack with no layer, for an unknown cause. So the zero of these shifts is unsure by about that much, and those from the blank were mostly more negative than the measured ones.", "threshold_shift_of_all_cells_V": {"mean": -0.657, "standard_error": 0.076, "cells": 128, "mean_from_the_stack_with_no_layer": -0.392}, "r2SCAN": {"vacuum_step_hafnia_less_silica_eV": -0.609, "slab_gap_eV": 4.493, "highest_filled_state_shares": {"O": 0.95, "Si": 0.0, "Hf": 0.04, "Ca": 0.0, "B": 0.0}, "lowest_empty_state_shares": {"O": 0.64, "Si": 0.11, "Hf": 0.11, "Ca": 0.1, "B": 0.05}, "threshold_shift_V": -0.139, "largest_force_left_eV_per_angstrom": 0.077, "dopants": {"B": {"effective_coordination_number": 2.6, "oxygen_bond_angstrom": 1.344, "share_of_its_oxygens_on_Si": 0.22, "share_of_its_oxygens_on_Hf": 0.56}, "Ca": {"effective_coordination_number": 4.49, "oxygen_bond_angstrom": 2.323, "share_of_its_oxygens_on_Si": 0.19, "share_of_its_oxygens_on_Hf": 0.69}}, "Si_O_Si_bridges": 47, "oxygens_on_one_Si": 3, "O_O_bonds": 0}, "structure_from_the_learned_potentials": {"cell_angstrom": [10.5, 10.5, 28.0], "elements": "O Si Si O Si Si O O O O O O O O Si Si O Si O O Si O Si O O O O O O O O O Si Si Si Si O Si O O O O O O O O O Si Si Si O O Si O Si Si Si O O Si O Si O O O O O O O O Si O O O O Hf O Hf Hf O O Hf O O Hf O O O O O O O O O Hf O O O O Hf Hf O Hf Hf Hf O O Hf O Hf O O Hf Hf Hf O Hf O Hf Hf O Hf O O O O O O O O O O O O Hf O O Hf O O Hf Hf O O O O O Ca O B O O O O B O B Ca Ca O B Ca", "tags": "001111010100100111101010100001111000001110011111100001000101111000001001212112212111211222221112121212211222212222211212111111122121111222211212111111111111111111", "positions_angstrom": [[3.792, 8.636, 7.394], [7.759, 6.128, 5.661], [9.908, 0.94, 9.049], [5.125, 9.346, 11.974], [10.432, 8.718, 8.614], [1.739, 9.907, 10.63], [2.529, 9.743, 5.465], [4.039, 5.23, 9.58], [0.84, 8.974, 7.268], [9.641, 7.324, 8.732], [9.82, 1.981, 7.796], [0.315, 0.647, 5.776], [0.845, 8.723, 9.946], [5.934, 2.507, 5.37], [5.158, 8.145, 8.135], [5.636, 0.35, 11.641], [8.027, 3.39, 11.604], [3.163, 1.163, 8.848], [4.566, 1.497, 11.894], [5.305, 6.587, 7.753], [1.079, 1.52, 12.789], [7.894, 6.068, 7.272], [4.796, 5.326, 11.005], [7.062, 10.428, 5.325], [6.503, 3.038, 9.438], [6.581, 5.103, 5.213], [7.075, 1.338, 7.523], [5.059, 8.904, 5.088], [7.426, 7.683, 5.252], [4.971, 8.266, 9.708], [2.721, 8.588, 11.473], [6.227, 0.553, 10.138], [7.421, 4.118, 10.254], [0.003, 4.905, 5.8], [1.467, 10.311, 6.55], [2.9, 5.617, 5.594], [6.392, 8.9, 7.393], [5.436, 4.038, 5.678], [4.176, 4.085, 11.828], [4.481, 6.733, 11.765], [0.021, 2.477, 12.0], [0.161, 3.307, 5.647], [8.515, 2.015, 5.474], [6.392, 5.244, 10.802], [1.446, 0.032, 12.167], [0.793, 0.721, 9.861], [3.07, 2.446, 9.925], [9.021, 2.114, 11.586], [6.116, 1.577, 8.805], [7.073, 1.446, 5.904], [10.377, 5.223, 7.399], [4.625, 1.343, 8.102], [3.629, 8.592, 5.758], [8.615, 4.873, 9.44], [6.535, 8.962, 5.754], [9.963, 1.967, 6.176], [4.356, 5.309, 8.018], [2.389, 2.463, 12.65], [9.2, 5.596, 5.079], [3.505, 2.644, 11.497], [3.135, 10.382, 9.856], [4.258, 8.239, 11.149], [9.381, 9.962, 8.609], [1.372, 5.433, 5.126], [4.016, 4.548, 5.007], [2.956, 5.472, 7.219], [5.168, 4.098, 7.293], [2.117, 0.875, 7.623], [0.628, 1.166, 14.289], [3.246, 7.139, 5.186], [9.157, 5.873, 8.252], [1.203, 3.837, 15.575], [4.27, 7.492, 22.993], [4.374, 3.987, 19.327], [0.773, 10.306, 22.948], [6.042, 0.153, 18.867], [4.295, 9.267, 19.293], [0.772, 3.686, 21.458], [4.273, 8.938, 21.471], [7.876, 6.349, 18.768], [6.024, 5.101, 20.977], [2.505, 5.56, 18.911], [0.752, 9.183, 19.245], [5.96, 9.419, 17.302], [4.271, 3.685, 21.46], [9.602, 9.154, 17.165], [2.492, 5.389, 14.841], [6.024, 10.351, 20.987], [0.771, 5.051, 22.933], [7.77, 10.305, 22.948], [7.774, 5.052, 22.933], [2.522, 5.1, 20.977], [7.666, 3.886, 19.299], [9.903, 1.236, 16.969], [2.507, 0.165, 18.884], [7.769, 2.248, 22.989], [4.276, 6.568, 19.144], [7.769, 7.492, 22.992], [5.886, 1.534, 17.111], [6.021, 6.347, 22.563], [9.488, 5.202, 18.925], [4.27, 2.246, 22.991], [0.772, 8.939, 21.474], [0.826, 2.752, 17.689], [7.627, 2.802, 17.513], [2.522, 2.571, 21.176], [9.522, 7.825, 21.182], [7.772, 8.938, 21.472], [9.52, 10.351, 20.992], [5.978, 5.437, 18.828], [6.021, 7.824, 21.18], [2.521, 10.352, 20.989], [9.521, 6.346, 22.563], [9.52, 1.104, 22.572], [2.521, 6.347, 22.563], [0.727, 3.968, 19.371], [0.97, 7.998, 17.22], [0.772, 2.248, 22.988], [9.565, 10.454, 18.842], [6.021, 1.1, 22.57], [0.558, 6.491, 18.664], [10.044, 10.464, 15.456], [7.766, 2.874, 15.332], [6.504, 0.489, 13.066], [2.504, 1.58, 17.316], [5.964, 4.068, 17.282], [7.866, 1.238, 18.751], [9.521, 2.572, 21.178], [4.276, 10.304, 22.945], [9.471, 3.823, 17.435], [4.273, 5.051, 22.934], [2.675, 6.821, 17.235], [8.753, 0.898, 12.64], [2.524, 4.075, 17.65], [4.279, 8.107, 17.506], [9.522, 5.1, 20.976], [6.02, 2.572, 21.177], [7.77, 3.687, 21.459], [2.522, 7.826, 21.181], [4.29, 1.287, 19.094], [4.208, 2.77, 17.654], [2.522, 1.102, 22.571], [7.803, 9.291, 19.338], [0.772, 7.492, 22.992], [0.816, 8.948, 15.291], [0.404, 6.25, 15.918], [8.123, 10.295, 14.65], [2.544, 8.707, 13.931], [2.51, 9.343, 17.379], [7.244, 3.895, 14.783], [5.765, 6.707, 17.117], [0.716, 1.269, 19.126], [6.687, 4.905, 14.304], [4.258, 8.527, 15.373], [2.603, 4.01, 15.258], [3.756, 3.401, 15.481], [1.191, 5.31, 15.477], [4.851, 5.629, 15.378], [7.656, 8.001, 17.409], [8.846, 1.564, 10.094], [7.815, 0.385, 13.455], [5.626, 10.405, 15.373]]}, "structure_after_r2SCAN": {"cell_angstrom": [10.5, 10.5, 28.0], "elements": "O Si Si O Si Si O O O O O O O O Si Si O Si O O Si O Si O O O O O O O O O Si Si Si Si O Si O O O O O O O O O Si Si Si O O Si O Si Si Si O O Si O Si O O O O O O O O Si O O O O Hf O Hf Hf O O Hf O O Hf O O O O O O O O O Hf O O O O Hf Hf O Hf Hf Hf O O Hf O Hf O O Hf Hf Hf O Hf O Hf Hf O Hf O O O O O O O O O O O O Hf O O Hf O O Hf Hf O O O O O Ca O B O O O O B O B Ca Ca O B Ca", "tags": "001111010100100111101010100001111000001110011111100001000101111000001001212112212111211222221112121212211222212222211212111111122121111222211212111111111111111111", "positions_angstrom": [[3.792, 8.636, 7.394], [7.759, 6.128, 5.661], [9.864, 0.945, 9.06], [5.23, 9.377, 11.917], [10.439, 8.729, 8.627], [1.735, 10.008, 10.619], [2.529, 9.743, 5.465], [4.021, 5.295, 9.58], [0.84, 8.974, 7.268], [9.658, 7.323, 8.737], [9.82, 1.981, 7.796], [0.315, 0.647, 5.776], [0.839, 8.788, 9.972], [5.934, 2.507, 5.37], [5.158, 8.145, 8.135], [5.558, 0.399, 11.5], [7.974, 3.452, 11.562], [3.16, 1.208, 8.813], [4.36, 1.416, 11.765], [5.305, 6.587, 7.753], [1.119, 1.78, 12.654], [7.894, 6.068, 7.272], [4.854, 5.4, 10.965], [7.062, 10.428, 5.325], [6.49, 3.083, 9.405], [6.581, 5.103, 5.213], [7.075, 1.338, 7.523], [5.059, 8.904, 5.088], [7.426, 7.683, 5.252], [4.938, 8.263, 9.703], [2.744, 8.711, 11.477], [6.198, 0.577, 10.037], [7.407, 4.177, 10.203], [0.003, 4.905, 5.8], [1.467, 10.311, 6.55], [2.9, 5.617, 5.594], [6.392, 8.9, 7.393], [5.436, 4.038, 5.678], [4.417, 4.045, 11.71], [4.47, 6.768, 11.779], [0.018, 2.615, 11.781], [0.161, 3.307, 5.647], [8.515, 2.015, 5.474], [6.433, 5.388, 10.646], [1.462, 0.235, 12.123], [0.774, 0.767, 9.819], [3.069, 2.548, 9.792], [9.002, 2.209, 11.569], [6.102, 1.624, 8.767], [7.073, 1.446, 5.904], [10.377, 5.223, 7.399], [4.625, 1.343, 8.102], [3.629, 8.592, 5.758], [8.658, 4.85, 9.418], [6.535, 8.962, 5.754], [9.963, 1.967, 6.176], [4.356, 5.309, 8.018], [2.378, 2.762, 12.45], [9.2, 5.596, 5.079], [3.534, 2.738, 11.353], [3.124, 10.442, 9.822], [4.267, 8.292, 11.169], [9.369, 9.959, 8.604], [1.372, 5.433, 5.126], [4.016, 4.548, 5.007], [2.956, 5.472, 7.219], [5.168, 4.098, 7.293], [2.117, 0.875, 7.623], [0.678, 1.667, 14.166], [3.246, 7.139, 5.186], [9.157, 5.873, 8.252], [0.957, 4.619, 15.03], [4.009, 8.275, 22.484], [4.108, 4.755, 18.791], [0.511, 11.089, 22.439], [5.767, 0.902, 18.358], [4.019, 10.028, 18.823], [0.511, 4.47, 20.949], [4.011, 9.721, 20.962], [7.66, 7.113, 18.186], [5.763, 5.884, 20.468], [2.258, 6.252, 18.413], [0.525, 9.951, 18.764], [5.609, 10.129, 16.824], [4.01, 4.469, 20.951], [9.364, 9.895, 16.798], [2.117, 6.296, 14.332], [5.762, 11.134, 20.478], [0.51, 5.835, 22.424], [7.508, 11.089, 22.438], [7.513, 5.836, 22.424], [2.261, 5.883, 20.468], [7.424, 4.654, 18.785], [9.584, 1.946, 16.486], [2.278, 0.923, 18.372], [7.508, 3.031, 22.48], [4.038, 7.303, 18.651], [7.508, 8.276, 22.483], [5.615, 2.242, 16.58], [5.759, 7.131, 22.054], [9.238, 5.941, 18.401], [4.008, 3.029, 22.482], [0.511, 9.723, 20.964], [0.569, 3.467, 17.162], [7.387, 3.521, 16.99], [2.261, 3.354, 20.667], [9.261, 8.608, 20.672], [7.51, 9.722, 20.963], [9.259, 11.135, 20.482], [5.774, 6.169, 18.306], [5.759, 8.608, 20.671], [2.26, 11.136, 20.48], [9.26, 7.13, 22.054], [9.259, 1.888, 22.063], [2.26, 7.131, 22.054], [0.471, 4.698, 18.848], [0.695, 8.752, 16.907], [0.51, 3.031, 22.479], [9.277, 11.246, 18.37], [5.76, 1.884, 22.061], [0.322, 7.226, 18.284], [9.771, 11.058, 15.057], [7.528, 3.497, 14.803], [6.457, 0.848, 12.79], [2.274, 2.315, 16.784], [5.754, 4.784, 16.766], [7.582, 2.008, 18.277], [9.259, 3.356, 20.669], [4.014, 11.087, 22.436], [9.218, 4.538, 16.912], [4.011, 5.835, 22.424], [2.372, 7.544, 16.779], [8.786, 1.15, 12.846], [2.247, 4.789, 17.128], [4.012, 8.762, 17.1], [9.261, 5.883, 20.467], [5.758, 3.356, 20.668], [7.509, 4.47, 20.95], [2.261, 8.609, 20.672], [4.036, 2.065, 18.585], [3.962, 3.529, 17.127], [2.26, 1.886, 22.062], [7.513, 10.063, 18.818], [0.51, 8.275, 22.483], [0.467, 9.512, 14.938], [0.021, 6.924, 15.565], [7.738, 10.549, 14.604], [2.154, 8.737, 13.782], [2.292, 10.069, 16.883], [7.014, 4.504, 14.222], [5.536, 7.414, 16.634], [0.475, 2.021, 18.604], [6.479, 5.516, 13.722], [4.044, 8.951, 14.906], [2.336, 4.913, 14.741], [3.518, 4.366, 14.939], [0.829, 6.069, 15.024], [4.71, 6.498, 14.775], [7.388, 8.794, 16.822], [8.783, 1.485, 10.15], [7.638, 0.639, 13.406], [5.134, 11.0, 14.915]]}, "run_times": ["melt and quench of 2 cells with the learned potential PET-MAD, 64 runs (162 atoms): 2,116 to 6,489 s each on 4 vCPUs (AMD EPYC, Intel Xeon).", "r²SCAN relaxation, 128 runs (162 atoms): 113 to 1,052 s each on 16 vCPUs (AMD EPYC, Intel Xeon).", "HSE06 single point, 4 runs (162 atoms): 430 to 796 s each on 16 vCPUs (AMD EPYC, Intel Xeon)."]}